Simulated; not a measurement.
{"reaction": "CuBr → Cu + Br", "what": "Loss of Br from copper monobromide as a radical, in the gas", "about": "Each species is calculated as one uncharged molecule in vacuum, in its lowest form found, whatever its form in a real solid, liquid or vapour. Molecules are chosen to fill series, and some have never been made.", "series": ["Loss of Br from MBr as a radical, in the gas", "Loss of X from CuX as a radical, in the gas"], "method": {"program": "The DFT code, in Gaussian basis sets, with all electrons and scalar relativity (X2C).", "structures": "Shapes, conformers and spins were searched with the learned potential OrbMol-v2. The lowest few of each spin were then relaxed in PBE0-D3(BJ), which also gave the harmonic vibrations. That used x2c-TZVPPall on C and H, and the energies' basis on other atoms.", "energies": "Single points on those structures, each with a search for lower electronic states, in x2c-TZVPPall (quadruple zeta from K on) with added diffuse functions, and with no counterpoise correction. Open shells are unrestricted, and so is a singlet where that lowers it. Each species has the spin that is lowest in ωB97M-V, which is the main method. ωB97M(2) is a double hybrid. Its second-order term can fail badly for a partly filled d shell, above all in the first row.", "CCSD(T)": "On restricted Hartree–Fock orbitals, in x2c-TZVPPall, plus MP2's change on going to x2c-QZVPPall with added diffuse functions. Hf to Hg instead have cc-pwCVTZ-PP and cc-pwCVQZ-PP, with core potentials. The valence is correlated, with any shells just under it, and the rest is frozen. It isn't extrapolated to a complete basis. Where CCSD(T)'s reference wasn't Hartree–Fock's lowest determinant, both runs of MP2 kept that reference, by maximum overlap. ", "thermal_terms": "An ideal gas at 1 bar, of rigid rotors with PBE0-D3(BJ)'s unscaled harmonic vibrations. The entropy of modes under about 100 cm⁻¹ is damped by Grimme's formula. Only one conformer counts, so entropies and free energies of floppy molecules are rough. All the methods share these terms, and the spin–orbit shift.", "charges_and_bond_orders": "Intrinsic charges and spin populations come from the DFT code's own form of intrinsic atomic orbitals, and bond orders are Wiberg–Mayer indices in similar orbitals.", "spin_orbit_coupling": "Only degenerate radicals' first-order lowering is counted, from their PBE0 orbitals, or for a free atom from the DFT code's built-in PBE atom."}, "check_against_measurements": "On 30 measured transition metals' bond enthalpies (nearly all to F, Cl or methyl, and none of them to Zr or Hf), ωB97M-V is off by a mean of 18 kJ/mol (4.8%), and passes the marks that were set beforehand. Its changes between like molecules are 23% off, and 47 of the 49 clear ones have the right sign. The other methods' mean errors are PBE0-D3(BJ) 3.7%, r²SCAN-D4 6.2%, ωB97M(2) 5.3%, CCSD(T) 3.8% on 25. CCSD(T)'s leaves out 1 case with a free Cu atom or opposed spins, withheld by a rule made after this check showed that such values can be far off.", "check_of_the_search": "Of 139 random reactions that were searched again, with 2.5 times the effort and other random starts, 0 of 263 species and 2 of 32 saddles came out over 4 kJ/mol lower. The largest fall in a barrier was 41 kJ/mol (13%). The reaction enthalpies moved by a mean of 0.1 kJ/mol (0.04%). That leaves out 1 whose repeat hadn't ended.", "doubts": ["Some of these results are doubtful; see the notes after them."], "products_less_reactants": {"enthalpy_at_298_K_kJ_per_mol": {"ωB97M-V": 320.3, "PBE0-D3(BJ)": 313.6, "r²SCAN-D4": 327.4, "ωB97M(2)": 324.1, "CCSD(T)": 321.7}, "agreement": "The 5 values agree on its sign. They span 14 kJ/mol, or 4% of ωB97M-V's.", "its_parts_kJ_per_mol": {"ωB97M-V electronic energy": 335.0, "spin–orbit shift": -15.4, "PBE0-D3(BJ) zero-point energy": -1.9, "heating to 298 K": 2.6}, "PBE0-D3(BJ)_entropy_at_298_K_J_per_mol_K": 93, "ωB97M-V_Gibbs_energy_at_1_bar_kJ_per_mol": {"298 K": 293, "500 K": 273, "700 K": 254}, "D3(BJ)_dispersion's_part_of_PBE0's_value_kJ_per_mol": 2.8}, "the_broken_bond_in_PBE0-D3(BJ)": {"ligand": "Br", "distances_Å": {"Cu–Br": 2.176}, "bond_order": 0.76, "relaxed_force_constant_N_per_m": 200, "ligand's_intrinsic_charge_e": -0.55, "ligand's_Bader_charge_e": -0.49, "electronic_energy_to_part_the_unrelaxed_fragments_kJ_per_mol": 327, "their_relaxation_afterwards_kJ_per_mol": {"the rest": 0, "the ligand": 0}}, "ceilings_on_the_rate": {"method": "A rough ceiling, as no path was searched: the equilibrium constant, times the rate at which the two products would rejoin if every collision of hard spheres 5 Å across did so, and at most kT/h. A barrier to rejoining, a change of spin or the need to line up makes the real rate lower, perhaps by powers of ten. It's the forward rate alone, in the high-pressure limit, so a small molecule at a reactor's pressure can be far slower, and a surface far faster. The rates aren't checked against measurements, and an error of 10 kJ/mol changes one 8-fold at 300 °C. The methods share their entropies, whose error can be tenfold too, and isn't in the spread.", "200 °C": {"log10_of_the_rate_per_s": {"ωB97M-V": -20.7, "PBE0-D3(BJ)": -19.9, "r²SCAN-D4": -21.4, "ωB97M(2)": -21.1, "CCSD(T)": -20.8}, "spread_across_methods_in_powers_of_ten": 1.5, "in_ωB97M-V": {"set_by": "the products' parting", "ΔH_kJ_per_mol": 321, "log10_of_the_prefactor_of_exp(−ΔH/RT)_per_s": 14.8}}, "300 °C": {"log10_of_the_rate_per_s": {"ωB97M-V": -14.5, "PBE0-D3(BJ)": -13.9, "r²SCAN-D4": -15.2, "ωB97M(2)": -14.9, "CCSD(T)": -14.6}, "spread_across_methods_in_powers_of_ten": 1.3, "in_ωB97M-V": {"set_by": "the products' parting", "ΔH_kJ_per_mol": 322, "log10_of_the_prefactor_of_exp(−ΔH/RT)_per_s": 14.8}}, "400 °C": {"log10_of_the_rate_per_s": {"ωB97M-V": -10.2, "PBE0-D3(BJ)": -9.7, "r²SCAN-D4": -10.7, "ωB97M(2)": -10.5, "CCSD(T)": -10.3}, "spread_across_methods_in_powers_of_ten": 1.1, "in_ωB97M-V": {"set_by": "the products' parting", "ΔH_kJ_per_mol": 322, "log10_of_the_prefactor_of_exp(−ΔH/RT)_per_s": 14.8}}}, "species": [{"species": "CuBr", "name": "copper monobromide", "formula": "BrCu", "spin": "singlet", "spins_tried": ["singlet", "triplet"], "starts_relaxed": {"by the learned potential": 14, "by DFT, until clearly higher": 2}, "in_PBE0-D3(BJ)": {"bonds_to_the_centre": [{"ligand": "Br", "count": 1, "distances_Å": {"Cu–Br": 2.176}, "bond_order": 0.76, "relaxed_force_constant_N_per_m": 200, "ligand's_intrinsic_charge_e": -0.55}], "centre's_charge_e": {"intrinsic": 0.55, "Bader": 0.49}, "dipole_moment_D": 4.65, "highest_filled_level_eV": -7.24, "orbital_gap_eV": 4.27, "zero_point_energy_kJ_per_mol": 1.9, "entropy_at_298_K_J_per_mol_K": 248, "strongest_harmonic_infrared_bands_[cm⁻¹,km/mol]": [[310, 10]], "atoms_Å": "Cu 0.000 0.000 0.000; Br 0.046 0.790 2.027"}}, {"species": "Cu", "name": "copper atom", "formula": "Cu", "spin": "doublet", "⟨S²⟩_in_ωB97M-V": 0.75, "in_PBE0-D3(BJ)": {"centre's_intrinsic_spin_population": 1.0, "dipole_moment_D": 0.0, "highest_filled_level_eV": -5.53, "orbital_gap_eV": 2.73, "zero_point_energy_kJ_per_mol": 0.0, "entropy_at_298_K_J_per_mol_K": 166, "atoms_Å": "Cu 0.000 0.000 0.000"}}, {"species": "Br", "name": "bromine atom", "formula": "Br", "smiles": "[Br]", "spin": "doublet", "⟨S²⟩_in_ωB97M-V": 0.752}], "notes_on_the_results": {"doubts": ["The DFT code warned of Cu in CCSD(T) (reference not lowest), so that method's value is less sure."]}, "run_times": ["search over shapes, conformers and spins, with the learned potential OrbMol-v2 (2 atoms): 11 s on 4 vCPUs (AMD EPYC).", "PBE0-D3(BJ) relaxations and vibrations, in the DFT code, 3 runs (1 to 2 atoms): 7 to 131 s each on 4 vCPUs (AMD EPYC, Intel Xeon).", "single points in four functionals, with PBE0's charges and bond orders, in the DFT code, 3 runs (1 to 2 atoms): 12 to 70 s each on 4 vCPUs (AMD EPYC, Intel Xeon).", "CCSD(T) in a triple-zeta basis, and MP2 in a quadruple-zeta one, in the DFT code, 4 runs (1 to 2 atoms): 4 to 11 s each on 4 vCPUs (AMD EPYC).", "PBE0-D3(BJ) single points of the two unrelaxed fragments, in the DFT code (1 atoms): 10 s on 4 vCPUs (AMD EPYC)."]}